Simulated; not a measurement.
{"formula": "Sr4P2Te", "space_group": "Fd-3m", "property": "orbital make-up of the electronic states", "method": {"name": "r²SCAN+rVV10, with Löwdin's projections of the states", "program": "our DFT code", "known_error": "In our tests on 61 crystals, our DFT code and VASP agreed within 0.05 eV on a centre and 1 point on a share nine times in ten, but another choice of orbitals often changes a share by 10 to 60% of itself, and typically moves a centre by 0.1 eV, or by 0.3 for an early metal's d and 0.7 for a metal's p."}, "notes": ["Our DFT code projects the states on free atoms' orbitals, made orthogonal by Löwdin's method, and our own script averages over energy, so counts and shares are approximate.", "A shell's centre is the mean energy of the middle 80% of its filled states, over all its element's atoms, and its marks are the means around their 10% and 90% points. Its count includes its share of the bonds, so a formally empty shell has one too.", "Energies are from the valence-band top, and states are counted down to −17 eV. A shell may have gaps between its marks, so its centre is a mean and needn't be a level. Weight in a distant band can pull a mark far out, and the centre too.", "The shares of the highest filled and the lowest empty state are means over any states that are degenerate with them. Those within 0.3 eV can differ, since a flatter band nearby can outweigh that state.", "The empty d shell of Sr is projected on for the shares, and not for the counts.", "The d shell of Sr is wide enough to take in part of the neighbours' states, so its weight in the filled states can be too high.", "These states are calculated without spin–orbit coupling, which would split Te 5p.", "The remaining notes are on the crystal's structure and ground state.", "The gap in r²SCAN+rVV10 is typically 20 to 30% too narrow, by our tests."], "caution": "Some of these results are doubtful; see the notes after them.", "structure": {"origin_choice": 2, "cell": {"a": 13.007}, "sites": [["Sr", "32e", 0.2322, 0.2322, 0.2322], ["P", "16c", 0, 0, 0], ["Te", "8b", 0.375, 0.375, 0.375]], "relaxed_in": "r²SCAN+rVV10", "starting_structure": "a calculated one from the Alexandria database"}, "values": {"filled_shells": {"P 3p": {"electrons_per_atom": 5.0, "centre_eV": -0.49, "lower_mark_eV": -1.3, "upper_mark_eV": -0.1}, "Te 5s": {"electrons_per_atom": 1.8, "centre_eV": -9.83, "lower_mark_eV": -9.9, "upper_mark_eV": -9.8}, "Te 5p": {"electrons_per_atom": 5.4, "centre_eV": -1.44, "lower_mark_eV": -1.8, "upper_mark_eV": -0.7}}, "shares_within_0.3_eV_of_the_valence_band_top_percent": {"P 3p": 74, "Sr 4d": 22, "Te 5p": 1, "the rest": 3}, "shares_within_0.3_eV_of_the_conduction_band_bottom_percent": {"Sr 4d": 50, "P 3p": 2, "the rest": 47}, "shares_of_the_highest_filled_state_percent": {"P 3p": 77, "Sr 4d": 21, "the rest": 2}, "shares_of_the_lowest_empty_state_percent": {"Sr 4d": 33, "Te 5s": 1, "the rest": 66}}, "ground_state": {"method": "r²SCAN+rVV10", "program": "our DFT code", "energy_above_hull_meV_per_atom": 77, "magnetic_order": "none"}, "notes_on_the_results": {"notes": ["The rest of the states lies in shells that aren't named, such as most elements' outer s, or in no orbital, as between the atoms. At the conduction-band bottom it is so large that the named shells are a poor description. Most metals' empty p shells aren't projected on, so their neighbours' counts and shares take in part of that weight.", "The remaining notes are on the crystal's structure and ground state.", "The crystal's relaxation began in space group I4_1/amd with 14 atoms in the primitive cell, and ended within 0.03 Å of the higher symmetry of space group Fd-3m."]}, "run_times": {"this_property": ["Our DFT code, r²SCAN+rVV10 single point with density of states, 2 runs (14 atoms, 4×4×4 k-mesh, 9×9×9 k-mesh for the density of states): 49 to 51 s each on 16 vCPUs (AMD EPYC).", "Of these, the runs added for the analysis of the shells (methods run: r²SCAN+rVV10) used 13 vCPU-minutes.", "Of these, the runs added for the analysis of the band edges (methods run: r²SCAN+rVV10) used 14 vCPU-minutes.", "A calculation may also rest on runs that weren't added for it."]}}